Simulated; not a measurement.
{"formula": "Nb4FeP", "space_group": "P4/mcc", "property": "magnetic ordering temperature, exchange couplings and magnons", "method": {"name": "r²SCAN linear response, with a classical Monte Carlo", "program": "The DFT code and UppASD 6.0.2"}, "notes": ["The spins are turned slightly, with all the electrons free to relax, and the energy is mapped on E = −Σ J e·e over pairs of unit vectors, so a positive J favours parallel spins.", "The Curie–Weiss temperature is much rougher than an ordering temperature, and can have the wrong sign where couplings compete.", "A coupling's neighbours are the number of such pairs that an atom of its first site has, on average.", "The remaining notes are on the crystal's structure and ground state.", "r²SCAN puts the magnetic metals Cr, Fe and Co too low in energy beside many of their compounds, so one that has been made can seem unstable, most of all where that element is among its competing phases.", "r²SCAN can give a metal moments that are too large, or that the real one lacks, and can choose the wrong order."], "caution": "Some of these results are doubtful; see the notes after them.", "values": {"curie_temperature_K": 248, "mean_field_temperature_K": 322, "curie_weiss_temperature_K": 322, "model_keeps_the_order": true, "magnon_bandwidth_meV": 225, "mean_spins_with_what_they_induce_μB": {"Fe": 1.27}, "chief_couplings": [{"pair": "Fe–Fe", "distance_Å": 2.5, "neighbours": 2, "J_meV": 5.5}, {"pair": "Fe–Fe", "distance_Å": 4.99, "neighbours": 2, "J_meV": 21.5}, {"pair": "Fe–Fe", "distance_Å": 6.17, "neighbours": 4, "J_meV": 4.9}, {"pair": "Fe–Fe", "distance_Å": 6.65, "neighbours": 8, "J_meV": -0.9}, {"pair": "Fe–Fe", "distance_Å": 8.72, "neighbours": 4, "J_meV": 1.1}, {"pair": "Fe–Fe", "distance_Å": 9.07, "neighbours": 8, "J_meV": 0.7}]}, "structure": {"cell": {"a": 6.168, "c": 4.992}, "sites": [["Nb", "8m", 0.1622, 0.3378, 0], ["Fe", "2a", 0, 0, 0.25], ["P", "2c", 0.5, 0.5, 0.25]], "relaxed_in": "r²SCAN", "starting_structure": "a calculated one from the Materials Project"}, "ground_state": {"method": "r²SCAN", "program": "dft", "energy_above_hull_meV_per_atom": 131, "magnetic_order": "ferromagnetic"}, "notes_on_the_results": {"notes": ["In this calculation it is a metal. The moment on Nb (0.11 μB) counts as induced, and not as a spin. Induced moments are by Hirshfeld's partitioning.", "All of one atom's couplings add up to: Fe +83.4 meV. The model fades them out between 12 and 24 Å, and each sum is of the faded ones, though the chief couplings are given whole.", "In the model this order is stable against every small turn, so no spiral, canting or other order lies lower.", "The magnons are from linear spin-wave theory without anisotropy, and the stiffness D of ħω = Dq² is 1000 meV Å². That is an exchange stiffness A of 5.4 pJ/m. But the long waves depend too much on distant couplings for that to be given as a value. The higher magnons would be broadened by the electrons' spin flips.", "The response is on a k-mesh of 500 points, with a smearing of 0.1 eV.", "A metal's distant couplings converge slowly. In our test on 142 metals of up to 16 atoms, by the force theorem, a k-mesh 1.5 times as fine, with the couplings faded out by 36 Å, changed the mean-field temperature by a median 1%. It changed those stiffnesses and magnon speeds that we would give as values by a median 3%, and one in ten by over 14%, and it reversed the order's stability against small turns in 9 of the metals."]}, "run_times": {"this_property": ["r²SCAN single point (12 atoms, 72 k-points, spin-polarised, light settings): 11 s on 4 vCPUs (AMD EPYC).", "r²SCAN single point with exchange couplings (12 atoms, 500 k-points, spin-polarised): 9.1 min on 8 vCPUs (Intel Xeon).", "UppASD, classical Heisenberg Monte Carlo temperature scan with the model's ground state and spin waves (2 spins and 598 couplings per cell, supercells of some thousands of spins): 5.8 min on 2 vCPUs (Intel Xeon).", "Together these used 85 vCPU-minutes."]}}